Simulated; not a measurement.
{"formula": "C12H8Cu3N14O6", "space_group": "P-1", "property": "magnetic ordering temperature, exchange couplings and magnons", "method": {"name": "r²SCAN+rVV10 fit to collinear orders' energies, with a classical Monte Carlo", "program": "The DFT code and UppASD 6.0.2", "known_error": "Our tests had too few crystals with such spins to give its error."}, "notes": ["These values belong to the calculated collinear order, which may well not be the real one, and another order would have others.", "The couplings are from the energies of collinear orders, with the relaxed crystal held. 16 runs were made, in cells of up to 86 atoms. The k-meshes have 12 to 24 points.", "This fit gave KCuF₃ five times its measured temperature, so with spins on Cu its temperatures may be far too high.", "The model leaves out anisotropy, which can hold a collinear order against a small gain.", "The Curie–Weiss temperature is much rougher than an ordering temperature, and can have the wrong sign where couplings compete.", "A coupling's neighbours are the number of such pairs that an atom of its first site has, on average.", "With the same couplings, quantum spins S would have mean-field and Curie–Weiss temperatures (S + 1)/S times as large as these classical ones.", "An element's sites are numbered as they come in the structure.", "The remaining notes are on the crystal's structure and ground state.", "r²SCAN makes azides too stable beside N₂. So an azide can seem stable though the real one would release energy by giving off N₂.", "Without a U, the gap in r²SCAN+rVV10 of a compound with moments on an open d shell can be several times too narrow.", "r²SCAN+rVV10 can choose the wrong magnetic order, or give one to a crystal that really has none."], "caution": "Some of these results are doubtful; see the notes after them.", "structure": {"cell": {"a": 5.18, "b": 10.263, "c": 10.386, "alpha": 115.98, "beta": 102.43, "gamma": 93.64}, "sites": [["Cu", "1a", 0, 0, 0], ["Cu", "2i", 0.4866, 0.8026, 0.9033], ["C", "2i", 0.0583, 0.344, 0.2589], ["C", "2i", 0.031, 0.2593, 0.5378], ["C", "2i", 0.0478, 0.5143, 0.7053], ["C", "2i", 0.0816, 0.6142, 0.4228], ["C", "2i", 0.2709, 0.2623, 0.6307], ["C", "2i", 0.3916, 0.3898, 0.7593], ["O", "2i", 0.1129, 0.7763, 0.7987], ["O", "2i", 0.3045, 0.3519, 0.2933], ["O", "2i", 0.4058, 0.6287, 0.922], ["N", "2i", 0.035, 0.6868, 0.1095], ["N", "2i", 0.0611, 0.2272, 0.9161], ["N", "2i", 0.1684, 0.1349, 0.9392], ["N", "2i", 0.2812, 0.5121, 0.7939], ["N", "2i", 0.371, 0.0249, 0.1181], ["N", "2i", 0.4079, 0.028, 0.2387], ["N", "2i", 0.4441, 0.0258, 0.3501], ["H", "2i", 0.0655, 0.8396, 0.5642], ["H", "2i", 0.2691, 0.6107, 0.491], ["H", "2i", 0.3668, 0.1667, 0.6047], ["H", "2i", 0.4259, 0.5984, 0.1598]], "relaxed_in": "r²SCAN+rVV10", "starting_structure": "a measured one from the Crystallography Open Database"}, "values": {"curie_temperature_K": null, "mean_field_temperature_K": null, "curie_weiss_temperature_K": 58, "model_keeps_the_order": false, "magnon_bandwidth_meV": null, "mean_spins_with_what_they_induce_μB": {"Cu1": 1.0, "Cu2": 1.0}, "chief_couplings": [{"pair": "Cu1–Cu2", "distance_Å": 2.93, "neighbours": 2, "J_meV": 12.3}, {"pair": "Cu2–Cu2", "distance_Å": 3.63, "neighbours": 1, "J_meV": -0.5}, {"pair": "Cu2–Cu2", "distance_Å": 5.85, "neighbours": 1, "J_meV": -2.2}, {"pair": "Cu2–Cu2", "distance_Å": 7.32, "neighbours": 1, "J_meV": 0.5}]}, "ground_state": {"method": "r²SCAN+rVV10", "program": "dft", "energy_above_hull_meV_per_atom": 440, "magnetic_order": "ferromagnetic", "kind_of_order_is_decided_in_this_method": false}, "notes_on_the_results": {"notes": ["They are fitted to E = −Σ J e·e over pairs of unit vectors, so a positive J favours parallel spins. There are 8 couplings, out to 8.0 Å, which take in those of longer bonds. Of the couplings, 4 are too small to tell from none, and taken as none. The fit has no separate term for one bond within that reach, at 6.76 Å, so its coupling is either missing or taken in by others. The fit misses the energies by 0.09 meV per spin, where those energies span 17 meV per spin.", "All of one atom's couplings add up to: Cu1 +24.7, Cu2 +10.1 meV.", "Cooled in UppASD, the model ends in a spiral or canted state, 0.34 meV per spin below this order. That gain is 4.4% of the cooled state's energy. In that state the Cu2–Cu2 pairs at 3.63 Å that are parallel in this order have a mean cosine of −1.00.", "In a classical Monte Carlo (UppASD) the cooled state orders at 3.6 K, against 65 K in mean field. Since that state isn't the collinear order that was calculated, neither of its temperatures is given as a value. In one direction its order has next to no stiffness, since its layers or chains are hardly coupled or since couplings cancel, and a lone layer or chain of such spins never quite orders. So the Monte Carlo's figure is only an estimate: the temperature at which the order spreads across the finite sample that was simulated, or across one of its layers. Whether and where the real crystal orders would depend on its anisotropy and on quantum fluctuations, which are left out.", "The remaining notes are on the crystal's structure and ground state.", "Its volume ends 6% smaller than in the measured structure from which it began. The calculation leaves out thermal and zero-point expansion.", "The magnetic order is undecided, since the lowest states are too close to rank with confidence.", "The gap depends on the order: in r²SCAN+rVV10 and on the same k-points, another state, with opposed spins and no net moment, has a gap that is 0.06 eV wider."]}, "run_times": {"this_property": ["r²SCAN+rVV10 single point, 16 runs (spin-polarised): from 13 s (43 atoms, 24 k-points) to 55 s (86 atoms, 18 k-points) on 16 vCPUs, summing to 8.5 min.", "UppASD, classical Heisenberg Monte Carlo temperature scan with the model's ground state (3 spins and 5 couplings per cell, supercells of some thousands of spins): 52 s on 16 vCPUs (Intel Xeon).", "Together these used 2.5 vCPU-hours."]}}